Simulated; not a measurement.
{"formula": "Ce2Sm2C2Br2Cl3", "space_group": "C2/m", "property": "relaxed structure and formation energy", "method": {"name": "r²SCAN+rVV10", "program": "our DFT code", "known_error": "On compounds with a large volume per atom in our tests, it missed measured formation enthalpies by 0.06 eV per atom and volumes by 1.7% on average. Its competing phases and elements may have used any of our builds. Put on one zero, their energies agreed within 0.13 meV per atom in nine of ten, but about one magnetic run in fifty ended in another state."}, "notes": ["A learned potential took the relaxation's first steps, and DFT finished it. No distortion of lower symmetry was looked for, except any that an order of spins or orbitals brings, so the crystal may be unstable against one.", "The hull is built from a list of measured and predicted phases of these elements, in the same method. Most of those were relaxed by a learned potential and then loosely by DFT, which in a few left the potential's cell as it was.", "The states at the Fermi level are averaged over about 0.1 eV.", "A label such as Cl1 counts that element's sites, in the structure's order.", "Our list of phases has no other structure of this formula, so none was compared.", "Sm is calculated as trivalent, with its 4f electrons held in the core, so their moment and levels are left out. Its PAW file is pslibrary's, regenerated with an added f projector that was set by agreement with VASP.", "r²SCAN+rVV10 can give a metal moments that are too large, or that the real one lacks, and can choose the wrong order.", "The moment on Ce is the spin alone, without the orbital moment, which opposes the spin and is usually larger."], "caution": "Some of these results are doubtful; see the notes after them.", "values": {"formation_energy_eV_per_atom": -1.811, "energy_above_hull_meV_per_atom": 5, "band_gap_eV": 0.0, "states_at_fermi_level_per_eV_per_atom": 0.19, "unenhanced_sommerfeld_coefficient_mJ_per_K2_per_mol_of_atoms": 0.46, "density_g_per_cm3": 5.24, "volume_Å3_per_atom": 25.08, "magnetic_order_without_the_4f_moments_of_Sm": "ferromagnetic", "kind_of_order_is_decided_in_this_method": false, "net_moment_without_the_4f_moments_of_Sm_μB_per_formula_unit": 2.1, "dimensions_of_bonding": 3, "is_polar": false, "nearest_neighbours_Å": {"C–C": 1.4, "Sm–C": 2.22, "Ce–C": 2.64, "Sm–Cl": 2.77, "Ce–Cl": 2.97, "Sm–Br": 2.97}, "neighbours": {"Ce": "4 C (2 at 2.64 and 2 at 2.66 Å), 3 Cl (2 at 2.97 and 1 at 2.98 Å), 1 Br at 3.16 Å and 1 Ce at 3.33 Å", "Sm": "1 C at 2.22 Å, 2 Cl at 2.77 Å and 3 Br (2 at 2.97 and 1 at 3.15 Å) [SmCCl₂Br₃ octahedron, uneven bonds, angles 81 to 95°]", "C": "1 C at 1.40 Å, 1 Sm at 2.22 Å and 4 Ce (2 at 2.64 and 2 at 2.66 Å)", "Br": "3 Sm (2 at 2.97 and 1 at 3.15 Å) and 1 Ce at 3.16 Å", "Cl1": "4 Ce at 2.97 Å", "Cl2": "2 Sm at 2.77 Å and 1 Ce at 2.98 Å"}, "shortest_distances_of_other_pairs_Å": {"Ce–Sm": 3.83, "Sm–Sm": 3.87}, "lowest_mixture_of_other_formulas": [{"formula": "Ce5C2Cl9", "space_group": "P-1", "share_of_atoms": 0.364, "formation_energy_eV_per_atom": -2.256, "structure_is_from": "the Materials Project"}, {"formula": "Sm4C2Br5", "space_group": "C2/m", "share_of_atoms": 0.25, "formation_energy_eV_per_atom": -1.619, "structure_is_by_analogy": true}, {"formula": "Sm4C2Cl3", "space_group": "Pnma", "share_of_atoms": 0.204, "formation_energy_eV_per_atom": -1.618, "structure_is_by_analogy": true}, {"formula": "Ce3C2Br3", "space_group": "C222_1", "share_of_atoms": 0.182, "formation_energy_eV_per_atom": -1.427, "structure_is_from": "the Materials Project"}], "energy_above_that_mixture_meV_per_atom": 5}, "structure": {"cell": {"a": 18.96, "b": 3.872, "c": 7.846, "beta": 106.66}, "sites": [["Ce", "4i", 0.4962, 0, 0.2851], ["Sm", "4i", 0.1609, 0, 0.6111], ["C", "4i", 0.0385, 0, 0.5253], ["Br", "4i", 0.3327, 0, 0.6715], ["Cl", "2a", 0, 0, 0], ["Cl", "4i", 0.3329, 0, 0.1326]], "relaxed_in": "r²SCAN+rVV10", "before_relaxation": {"source": "a calculated one from the Open Quantum Materials Database", "space_group": "C2/m", "cell": {"a": 19.39, "b": 3.94, "c": 8.025, "beta": 104.39}, "sites": [["Ce", "4i", 0.4994, 0, 0.2871], ["Sm", "4i", 0.1556, 0, 0.6051], ["C", "4i", 0.0374, 0, 0.5237], ["Br", "4i", 0.3298, 0, 0.6642], ["Cl", "2a", 0, 0, 0], ["Cl", "4i", 0.3395, 0, 0.1468]]}}, "notes_on_the_results": {"notes": ["Through its 4 C, 1 Br and 3 Cl, Ce shares faces with 3 Ce, edges with 3 Ce and 4 Sm, and corners with 2 Ce and 1 Sm. Through its 1 C, 3 Br and 2 Cl, Sm shares edges with 4 Ce and 4 Sm, and a corner with 1 Ce.", "The formation energy is relative to fcc Ce, rhombohedral Sm, graphite, solid Br₂ and Cl₂ molecules.", "Holding 4f in the core leaves false steps in formation energy from one lanthanide to the next. The energy above the hull mostly cancels these steps. r²SCAN leaves the 4f electron of trivalent Ce at the Fermi level, which can make an insulator a metal. A partly filled 4f shell has several states in r²SCAN, and a calculation can end in one that is up to 0.1 eV per atom above the lowest. A frozen 4f shell overstates the lanthanides' contraction. Sm is really divalent in salts such as its diiodide, but is held trivalent here. This crystal's salt-forming anions can't take three electrons from each Sm, so it may really hold Sm²⁺, with another gap, volume and energy, or lie above a mixture that does.", "The magnetic order is undecided, since the lowest states are too close to rank with confidence.", "Its electrons could fill whole bands, but these overlap the next by at least 0.96 eV."]}, "run_times": {"relaxation_and_ground_state": ["The learned potential PET-OMat, first guess at the structure, which DFT may not use (11 atoms): 6 s on 4 vCPUs (AMD EPYC).", "Our DFT code, r²SCAN+rVV10 single point (11 atoms, 36 k-points, spin-polarised): 2.9 min on 4 vCPUs (Intel Xeon).", "Our DFT code, r²SCAN+rVV10 single point, 14 runs (spin-polarised): from 55 s (11 atoms, 120 k-points, light settings) to 16 min (22 atoms, 240 k-points) on 16 vCPUs (Intel Xeon), summing to 54 min.", "Our DFT code, r²SCAN+rVV10 relaxation, 4 runs (spin-polarised): from 6.6 min (11 atoms, 480 k-points, 2 steps) to 24 min (22 atoms, 80 k-points, 6 steps) on 16 vCPUs (Intel Xeon), summing to 49 min.", "Our DFT code, r²SCAN+rVV10 single point (11 atoms, 120 k-points, light settings): 21 s on 4 vCPUs (Intel Xeon).", "Our DFT code, r²SCAN+rVV10 single point, 11 runs (spin-polarised): from 40 s (22 atoms, 60 k-points, light settings) to 6.2 min (22 atoms, 240 k-points) on 16 vCPUs (Intel Xeon), summing to 23 min.", "Our DFT code, r²SCAN+rVV10 relaxation, 2 runs (22 atoms, spin-polarised): 87 s (80 k-points, 4 steps) and 16 min (240 k-points, 6 steps) on 16 vCPUs (Intel Xeon).", "Our DFT code, r²SCAN+rVV10 single point with band energies (11 atoms, 390 k-points, bands at 466 k-points, spin-polarised): 1.9 min on 16 vCPUs (Intel Xeon).", "Together these used 39 vCPU-hours."]}}